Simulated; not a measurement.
{"formula": "La3RhO6", "space_group": "R-3", "property": "relaxed structure and formation energy", "method": {"name": "r²SCAN", "program": "dft", "known_error": "On oxides and halides in our tests, it missed measured formation enthalpies by 0.07 eV per atom and volumes by 1% on average. Its competing phases and elements may have used any of our builds. Put on one zero, their energies agreed within 0.13 meV per atom in nine of ten, but about one magnetic run in fifty ended in another state."}, "notes": ["A learned potential took the relaxation's first steps, and DFT finished it. No distortion of lower symmetry was looked for, except any that an order of spins or orbitals brings, so the crystal may be unstable against one.", "The hull is built from a list of measured and predicted phases of these elements, in the same method. Most of those were relaxed by a learned potential and then loosely by DFT, which in a few left the potential's cell as it was.", "In our tests the cohesive energies of 22 transition metals missed by 0.4 eV per atom on average, and a compound carries its elements' errors in proportion.", "A label such as Rh1 counts that element's sites, in the structure's order.", "The formation energy is relative to double hcp La, fcc Rh and O₂ molecules.", "Our list of phases has no other structure of this formula, so none was compared.", "In our tests on compounds of Rh, Ir, Pd, Pt or Au with oxygen or a halogen, the gap in r²SCAN was typically 30 to 50% narrower than HSE06's, which may itself be too wide."], "values": {"formation_energy_eV_per_atom": -2.975, "energy_above_hull_meV_per_atom": 61, "cohesive_energy_eV_per_atom": 6.4, "band_gap_eV": 1.72, "gap_is_direct": false, "least_direct_gap_eV": 1.75, "density_g_per_cm3": 6.6, "volume_Å3_per_atom": 15.5, "magnetic_order": "none", "dimensions_of_bonding": 3, "is_polar": false, "nearest_neighbours_Å": {"Rh–O": 2.09, "La–O": 2.37}, "neighbours": {"La": "7 O (6 at 2.37 to 2.48 and 1 at 2.95 Å)", "Rh1": "6 O at 2.09 Å [RhO₆ octahedron, angles 81 to 99°]", "Rh2": "6 O at 2.13 Å [RhO₆ octahedron, angles 82 to 98°]", "O1": "1 Rh at 2.09 Å and 4 La (3 at 2.39 to 2.48 and 1 at 2.95 Å)", "O2": "1 Rh at 2.13 Å and 3 La (1 at 2.37, 1 at 2.44 and 1 at 2.47 Å)"}, "shortest_distances_of_other_pairs_Å": {"La–Rh": 3.14, "La–La": 3.63}, "lowest_mixture_of_other_formulas": [{"formula": "La2O3", "space_group": "P-3m1", "share_of_atoms": 0.5, "formation_energy_eV_per_atom": -3.683, "structure_is_from": "the Materials Project"}, {"formula": "LaRhO3", "space_group": "Pnma", "share_of_atoms": 0.5, "formation_energy_eV_per_atom": -2.389, "structure_is_from": "the Materials Project"}], "energy_above_that_mixture_meV_per_atom": 61}, "structure": {"cell": {"a": 10.173, "c": 10.376}, "sites": [["La", "18f", 0.0477, 0.2686, 0.1805], ["Rh", "3a", 0, 0, 0], ["Rh", "3b", 0, 0, 0.5], ["O", "18f", 0.0308, 0.194, 0.904], ["O", "18f", 0.0394, 0.1989, 0.3992]], "relaxed_in": "r²SCAN", "before_relaxation": {"source": "a calculated one from the Alexandria database", "space_group": "R-3", "cell": {"a": 10.209, "c": 10.472}, "sites": [["La", "18f", 0.0474, 0.2678, 0.182], ["Rh", "3a", 0, 0, 0], ["Rh", "3b", 0, 0, 0.5], ["O", "18f", 0.0306, 0.1947, 0.9025], ["O", "18f", 0.0392, 0.2014, 0.3999]]}}, "notes_on_the_results": {"notes": ["Through its 7 O, La shares a face with 1 Rh, edges with 8 La and 1 Rh, and corners with 2 La and 2 Rh. Through its 6 O, Rh1 shares faces with 6 La, and corners with 6 La. Through its 6 O, Rh2 shares edges with 6 La, and corners with 6 La.", "The relaxed crystal is itself among the listed phases, one from Alexandria.", "No moments survive from a start with parallel spins.", "The band gap is indirect, from Γ to the zone-boundary point k = (0.5, 0, 0.5). The least direct gap lies at Γ. Here k is in the reciprocal axes of the conventional cell."]}, "run_times": {"relaxation_and_ground_state": ["The learned potential PET-MAD, first guess at the structure, which DFT may not use (20 atoms): 13 s on 4 vCPUs (AMD EPYC).", "r²SCAN single point, 2 runs (20 atoms): 22 s (128 k-points) and 27 s (54 k-points, spin-polarised) on 4 vCPUs (Intel Xeon 6975P-C).", "r²SCAN relaxation (20 atoms, 54 k-points, 5 steps): 17 s on 16 vCPUs (AMD EPYC).", "r²SCAN single point with band energies, 2 runs (20 atoms, 54 k-points): 12 s (bands at 10 k-points) and 23 s (bands at 32 k-points) on 4 vCPUs.", "Together these used 11 vCPU-minutes."]}}